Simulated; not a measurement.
{"formula": "CeCo4B4", "space_group": "P4_2/nmc", "property": "altermagnetism and spin splitting", "method": {"name": "r²SCAN", "program": "dft", "known_error": "Its classing of a given order agreed with a second analysis for all 137 antiferromagnets in our tests, so it is as sure as the calculated order and structure."}, "notes": ["In the calculated order, spins are parallel out to 2.48 Å, and opposed in 1/3 of the Co–Co pairs at 2.57 Å and in half at 3.00 Å. The real crystal's pattern can be another.", "The remaining notes are on the crystal's structure and ground state.", "r²SCAN leaves the 4f electron of trivalent Ce at the Fermi level, which can make an insulator a metal. A partly filled 4f shell has several states in r²SCAN, and a calculation can end in one that is up to 0.1 eV per atom above the lowest. r²SCAN puts the magnetic metals Cr, Fe and Co too low in energy beside many of their compounds, so one that has been made can seem unstable, most of all where that element is among its competing phases.", "r²SCAN can give a metal moments that are too large, or that the real one lacks, and can choose the wrong order."], "caution": "The crystal's structure or ground state is in some doubt; see the notes after the results.", "structure": {"origin_choice": 2, "cell": {"a": 5.043, "c": 6.986}, "sites": [["Ce", "2a", 0.75, 0.25, 0.75], ["Co", "8g", 0.25, 0.5042, 0.6158], ["B", "8g", 0.25, 0.0768, 0.9097]], "relaxed_in": "r²SCAN", "starting_structure": "a measured one from the Crystallography Open Database"}, "values": {"is_altermagnet": false, "largest_spin_moment_within_a_sphere_μB": 0.83, "best_other_order_less_best_altermagnet_meV_per_magnetic_atom": -72}, "ground_state": {"method": "r²SCAN", "program": "dft", "energy_above_hull_meV_per_atom": 5, "magnetic_order": "antiferromagnetic"}, "notes_on_the_results": {"notes": ["It isn't an altermagnet, since a translation takes one spin's atoms to the other's, which makes the two spins' bands the same at every k-point. Of the orders that were searched, the best altermagnet lies 72 meV per Co higher. That compares the best order of each sort on the structure and k-points of the search's rougher runs, and so leaves out what each gains by relaxing.", "The remaining notes are on the crystal's structure and ground state.", "In its magnetic order, a distortion shifts atoms by up to 0.03 Å, which is averaged out in the structure that is given."]}}